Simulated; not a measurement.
{"formula": "NaYMnBr6", "space_group": "P-31c", "property": "band gap", "method": {"name": "HSE06, without phonons or spin–orbit coupling", "program": "dft"}, "notes": ["HSE06's band edges were sought on its k-mesh, at points where the ground state's bands lie at or near their edges, and where its own levels pointed to a narrower gap. So a place that symmetry doesn't fix is usually taken from those bands, and is only rough.", "Excitations within a partly filled d shell can absorb light far below this gap.", "Coordinates of k are in the reciprocal axes of the conventional cell.", "The remaining notes are on the crystal's structure and ground state.", "r²SCAN+U+rVV10 can choose the wrong magnetic order, or give one to a crystal that really has none."], "caution": "The crystal's structure or ground state is in some doubt; see the notes after the results.", "values": {"band_gap_eV": 4.77, "gap_type": "indirect", "valence_top_at": "near k = (0, 0, 0.25)", "conduction_bottom_at": "M", "least_direct_gap_eV": 4.84, "least_direct_gap_at": "near k = (0.46, 0.08, 0.5)", "sizes_of_the_largest_moments_within_atomic_spheres_μB": {"Mn": 4.57}}, "structure": {"cell": {"a": 6.947, "c": 12.87}, "sites": [["Na", "2b", 0, 0, 0], ["Y", "2c", "1/3", "2/3", 0.25], ["Mn", "2d", "2/3", "1/3", 0.25], ["Br", "12i", 0.0106, 0.3575, 0.6284]], "relaxed_in": "r²SCAN+U+rVV10 (U = 1.7 eV on Mn)", "starting_structure": "a calculated one from the Alexandria database"}, "ground_state": {"method": "r²SCAN+U+rVV10", "program": "dft", "energy_above_hull_meV_per_atom": 6, "band_gap_eV": 4.05, "magnetic_order": "antiferromagnetic", "kind_of_order_is_decided_in_this_method": false}, "notes_on_the_results": {"notes": ["The remaining notes are on the crystal's structure and ground state.", "The magnetic order is undecided, since the lowest states are too close to rank with confidence.", "The gap depends on the order: in r²SCAN+U+rVV10 and on the same k-points, another state, with a net moment of 5.0 μB per formula unit, has a gap that is 0.07 eV narrower."], "on_the_method": {"known_error": "We have no test on such salts of divalent manganese, and in our tests on ten ionic halides without moments, to which it gave 4 to 6 eV, HSE06 was 1.1 to 2.6 eV narrower than the measured band gap."}}, "run_times": {"this_property": ["HSE06 single point with band energies (18 atoms, 12 k-points, bands at 6 k-points, spin-polarised): 1.8 min on 16 vCPUs (Intel Xeon)."]}}